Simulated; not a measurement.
{"step": "Al(EtCp)(CH3)* → Al(EtCp)* + CH3*", "abbreviations": {"EtCp": "ethylcyclopentadienyl, C7H9"}, "face": "Ni₂Al₃(10-11)", "about": "Part of a network of reactions for the thermal atomic layer deposition of Ni2Al3 on itself. The slab was cut from the crystal at rev-vdW-DF2's lattice (a = 4.023, c = 4.895 Å), and is 8.5 Å thick, with its lowest 56% of atoms held and Al outermost. In rev-vdW-DF2 it had the lowest surface energy of 27 endings of 9 low-index faces that aren't polar, each in its smallest cell, at chemical potentials midway between those of the film's equilibria with its two neighbouring solids. In rev-vdW-DF2's tests of this slab with Cl, CO and an adatom, a finer k-mesh than the energies' moved an energy of adsorption by up to 0.01 eV (0.9%), a wider cell (where the site was the same) by 0.01 eV (0.9%), and more held layers by 0.04 eV (2.9%), where the percentages are of those energies' mean size.", "method": "Plane-wave PAW DFT in our DFT code. rev-vdW-DF2 made the structures and vibrations, from starts that learned potentials proposed, and r²SCAN+rVV10, optB88-vdW and RPBE are single points on those structures. optB88-vdW is close kin to rev-vdW-DF2, so their agreement shows little, and RPBE has no dispersion, so it binds large fragments too weakly. A star marks what is adsorbed. Each fragment is alone in its cell on a clean face, where a film that grows is crowded and rough. Energies are electronic, with no zero-point energy unless they say so. The slab is Al60Ni30, with its lowest 50 atoms held, in a cell of 1.21 nm² by 27.5 Å, with a dipole correction. Its k-mesh is 2×2 shifted for structures and 3×3 for energies, which are extrapolated from a Gaussian smearing of 0.2 eV. Each energy had a search for lower electronic states. rev-vdW-DF2's also tested for a magnet, and the other methods have spin only where it found one. Wavenumbers are with the slab held still, so by the reduced mass the stretch of a bond to one of its atoms is too low, by up to about half where that atom is much the lighter. Reactants and products are each at their lowest found, and apart, from runs that aren't among those timed here. Atoms count as bonded within 1.22 times the sum of their covalent radii plus 0.1 Å, and hollows of different stacking aren't told apart.", "search": "The learned potential PET-MAD began 18 scans and 40 guesses with the bonds half made, and refined the lowest, which it also tried at 24 other places. Another learned potential climbed from 32 copies of the lowest tops. DFT tried 3 of the lowest paths, and a lower one may exist. Moves between sites and conformers are taken to be faster than the step. One calculator jumped between all these structures, which is the likely cause of any warning on its trajectory's energy.", "known_errors": ["Against 15 barriers of small molecules on Ru, Rh, Ir and NiAl, derived from measurements (three are those of functionals that match molecular beams, one of them RPBE), the mean absolute error was 0.41 eV (46% of the mean size) in rev-vdW-DF2, 0.50 (55%) in r²SCAN+rVV10, 0.35 (39%) in optB88-vdW and 0.16 (18%) in RPBE. On average rev-vdW-DF2 put the 7 from the gas 0.56 eV (77%) too low, the 5 splittings on the surface 0.29 eV (31%) too low and the 3 recombinations 0.28 eV (22%) too high. In rev-vdW-DF2, 29 differences between them of over 0.2 eV (0.87 on average) were 58% off, and 86% had the right sign. So rev-vdW-DF2 missed our pass mark (0.2 eV and 25%, with differences under 50% off and 85% right in sign). RPBE met it. Trends between faces are barely tested. No measured case had a halogen, a precursor or a large ligand, or was on Mo or a silicide.", "In all 26 whole reactions that were checked against tabulated enthalpies (of metal halides, carbonyls and RuO₄), all four methods put the way from the gaseous precursor to the film too far uphill, by a mean 1.6 to 1.9 eV a molecule (47% to 57% of the mean size). Their spread doesn't show this error, and how it's shared among the steps is unknown.", "A random 162 steps were searched again on PET-MAD alone, about three times as hard and from another seed. In rev-vdW-DF2 its top was over 0.1 eV lower (about 14% of a typical barrier) in 24, and that much higher in 11. Only 10 of the lower ones were converged saddles that lead to the products, and those were at most 0.5 eV lower.", "As a test of the program alone, VASP made r²SCAN+rVV10 single points on the same structures for 1099 steps of smaller fragments without spin. Its barriers differed from our DFT code's by a mean 0.004 eV (0.6% of their mean size), and by at most 0.03."], "outcome": "The top is a saddle that was converged on DFT's forces, with a negative curvature along its mode. DFT relaxations from its two sides gave the structures before and after it. Those could stop at 0.05 eV/Å, so either may be a shelf and no true minimum.", "top_above_the_reactants_eV": {"rev-vdW-DF2": 0.38, "r²SCAN+rVV10": 0.35, "optB88-vdW": 0.4, "RPBE": 0.12, "range": "0.28 eV, 90% of their mean size (0.05 eV without RPBE)"}, "reaction_energy_eV": {"rev-vdW-DF2": -0.39, "r²SCAN+rVV10": -0.44, "optB88-vdW": -0.37, "RPBE": -0.94, "range": "0.57 eV, 107% of their mean size (0.07 eV without RPBE)", "signs": "agree"}, "rates": {"about": "By transition-state theory, at kT/h over the highest in free energy of the top and the two sides, with no tunnelling, diffusion or count of equivalent paths. Where two fragments meet, a constant is per site, and is to be multiplied by both coverages. The adsorbate's atoms vibrate harmonically on a rigid slab, with imaginary modes and those under 50 cm⁻¹ raised to that, which understates the entropy of what is loosely bound.", "°C": [200, 300, 400], "forward": {"rev-vdW-DF2_zero_point_change_to_the_top_eV": 0.05, "rev-vdW-DF2_prefactor_over_the_top_at_300_°C_per_s": "5.2e+13", "log10_rate_constant_per_s": {"rev-vdW-DF2": [9.1, 9.9, 10.5], "r²SCAN+rVV10": [9.5, 10.3, 10.8], "optB88-vdW": [8.9, 9.8, 10.4], "RPBE": [11.9, 12.2, 12.5], "range": [3.0, 2.4, 2.1], "range_without_RPBE": [0.6, 0.5, 0.4]}}, "backward": {"rev-vdW-DF2_zero_point_change_to_the_top_eV": -0.03, "rev-vdW-DF2_prefactor_over_the_top_at_300_°C_per_s": "1.6e+12", "log10_rate_constant_per_s": {"rev-vdW-DF2": [4.3, 5.7, 6.7], "r²SCAN+rVV10": [4.2, 5.6, 6.6], "optB88-vdW": [4.4, 5.7, 6.7], "RPBE": [1.2, 3.2, 4.5], "range": [3.2, 2.5, 2.2], "range_without_RPBE": [0.2, 0.1, 0.1]}}}, "in_rev-vdW-DF2": {"apart": {"Al(EtCp)(CH3)*": "Al to 4 Al; C to 1 Al (×3)", "Al(EtCp)*": "Al to 4 Al", "CH3*": "C to 1 Al"}, "along_the_path": {"before": {"eV_against_the_top_on_the_structures_mesh": -0.09, "parting_Al1–C2_Å": 2.13, "bonded": "Al to 4 Al; C to 1 Al"}, "top": {"eV_against_the_top_on_the_structures_mesh": 0.0, "parting_Al1–C2_Å": 2.61, "bonded": "Al to 4 Al; C to 1 Al"}, "after": {"eV_against_the_top_on_the_structures_mesh": -0.05, "parting_Al1–C2_Å": 3.17, "bonded": "Al to 4 Al; C to 1 Al"}}, "at_the_top": {"bonds_to_the_slab_Å": {"Al1–Al(s)": [2.59, 2.69, 2.7, 2.73], "C2–Al(s)": [2.08]}, "own_bonds_Å": {"C6–C10": 1.53, "C10–C13": 1.5, "C13–C14": 1.42, "C14–C16": 1.41, "Al1–C18": 2.18, "C16–C18": 1.42, "Al1–C20": 2.18, "C13–C20": 1.42, "C18–C20": 1.46}, "bader_charge_e": -0.82, "bader_charges_e": {"Al1": 0.74, "C2": -0.77, "C6": 0.03, "C10": 0.05, "C13": -0.05, "C14": -0.09, "C16": -0.07, "C18": -0.35, "C20": -0.36}, "work_function_eV": {"clean": 3.87, "with_it": 3.78}, "largest_move_of_a_slab_atom_Å": 0.45, "wavenumbers_cm-1": "57i 32 44 64 75 88 100 106 129 148 153 200 210 233 294 393 411 424 517 560 593 628 630 729 753 770 790 833 859 900 975 990 1033 1052 1056 1057 1153 1177 1220 1239 1299 1343 1349 1363 1382 1396 1402 1413 1437 1447 1472 2775 2891 2921 2940 2954 2983 3000 3007 3107 3109 3121 3133", "structure_Å": "Al1 0.00 0.00 1.91; C2 1.26 2.25 2.34; H3 1.67 1.50 3.05; H4 0.36 2.70 2.78; H5 2.03 3.03 2.31; C6 0.37 -4.62 3.67; H7 -0.43 -4.80 2.93; H8 1.13 -5.40 3.54; H9 -0.08 -4.74 4.67; C10 0.98 -3.23 3.51; H11 1.46 -3.16 2.50; H12 1.82 -3.10 4.22; C13 0.02 -2.10 3.67; C14 -1.39 -2.13 3.50; H15 -1.98 -3.01 3.26; C16 -1.90 -0.83 3.67; H17 -2.95 -0.53 3.57; C18 -0.83 0.06 3.93; H19 -0.91 1.09 4.27; C20 0.39 -0.75 3.92; H21 1.37 -0.42 4.28; Al(s) 1.74 -0.85 0.03; Al(s) -1.57 1.12 0.02; Al(s) 1.12 1.89 0.29; Al(s) -0.94 -1.59 0.09"}}, "doubts": ["Some of these results are doubtful; see the notes after them."], "notes_on_the_results": {"doubts": ["Al(EtCp)(CH3)* has a ring that lies on the slab, and holds its Al by only one carbon, so it's well on the way to splitting."]}, "run_times": ["a search for a fragment's poses with the learned potential PET-MAD (111 atoms): 1,190 s on 16 vCPUs (AMD EPYC).", "a search for a step's saddles with the learned potential PET-MAD (111 atoms): 1,475 s on 16 vCPUs (Intel Xeon).", "rev-vdW-DF2 search for a saddle and its ends in our DFT code, with the learned potential PET-MAD choosing the steps, 2 runs (111 atoms): 305 to 793 s each on 16 vCPUs (AMD EPYC, Intel Xeon).", "rev-vdW-DF2 relaxation of a slab in our DFT code (90 atoms): 31 s on 16 vCPUs (AMD EPYC).", "rev-vdW-DF2 single point on a slab in our DFT code, with a search for lower electronic states, 3 runs (90 to 111 atoms): 22 to 587 s each on 16 vCPUs (AMD EPYC, Intel Xeon).", "r²SCAN+rVV10 single point on a slab in our DFT code, with a search for lower electronic states, 2 runs (90 to 111 atoms): 209 to 215 s each on 16 vCPUs (Intel Xeon).", "optB88-vdW single point on a slab in our DFT code, with a search for lower electronic states, 2 runs (90 to 111 atoms): 107 to 123 s each on 16 vCPUs (Intel Xeon).", "RPBE single point on a slab in our DFT code, with a search for lower electronic states, 2 runs (90 to 111 atoms): 49 to 205 s each on 16 vCPUs (AMD EPYC, Intel Xeon).", "searches for saddles and their ends with a learned potential, and not DFT (111 atoms): 26 s on one shared H100.", "rev-vdW-DF2 force constants of an adsorbate by finite differences in our DFT code, 4 runs (111 atoms): 446 to 1,776 s each on 16 vCPUs (AMD EPYC, Intel Xeon)."]}